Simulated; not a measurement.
{"subject": "A step of wet etching: the Si–O bond of Si(OSiH₃)(OH)₂–OSiH₃, attacked in water by water, helped by F⁻, with 3 further water molecules", "context": "The cluster is a free molecule that stands for one site of SiO₂, with no lattice to hold it. The etchant is met in ammonium fluoride. Clusters and etchants are crossed systematically, so this needn't be a workable etch, and one step's rate isn't a film's etch rate.", "cluster_smiles": "O[Si:1](O)(O[SiH3])[O:2][SiH3]", "etchant_smiles": "[OH2:3].[F-]", "numbered_atoms": "1 is the centre, 2 leaves it, and 3 or an atom like it attacks. Protons on N, O, S and halogens are free to move, so the names are of the starting forms.", "total_charge": -1, "method": {"search": "A learned potential (OrbMol-v2), with a correction for the solvent that we fitted to DFT, searched at random for the complexes, intermediates and saddles, with protons passing directly or by way of the other molecules. It kept only paths on which the named etchant breaks the named bond, though a water may bind the centre too, and which leave the cluster's other bonds whole. So an attack by another of the molecules, on another bond or on a capping group may be faster. Most of that search ran on a quicker network that we taught to copy the potential, which then refined the lowest. All structures are closed shells, so no path by way of radicals, or of the solid's own electrons and holes, was searched.", "structures_and_vibrations": "B3LYP-D4 in PySCF, in a C-PCM continuum of water with SMD's radii (but at least 2 Å for metals), then converged the lowest candidates, followed each saddle downhill to both its ends by relaxations in short steps, and gave the vibrations, by differences of its forces. Its basis is def2-SVP on H to F, and def2-TZVP on heavier atoms without the main groups' f functions, with diffuse functions on N, chalcogens and halogens. Every structure, vibration and energy here is from DFT or beyond. ", "energies": "Final energies are single points by PySCF, in the def2-TZVPD basis with density fitting, in SMD's continuum of water at 25 °C, with SMD18's radii for Br and I and at least 2 Å for each metal. Elements past Kr have def2's scalar-relativistic core potentials, and there is no other relativity, no spin–orbit coupling and no counterpoise correction. The second continuum is C-PCM, with 1.2 times the van der Waals radii (1.32 Å for H, and at least 2.4 Å for metals) and no surface tensions. The values in a vacuum are on the same structures. There most ions with two or more negative charges don't bind their last electrons, which only the basis holds in. CCSD(T) is a composite estimate of its basis limit in a vacuum, with ωB97M-V's solvation energy added: Hartree–Fock in quadruple zeta, MP2's correlation extrapolated from triple and quadruple zeta (both by PySCF), and Psi4's DLPNO-CCSD(T) less its local MP2 in triple zeta, with its normal cut-offs, but for a tight one on pairs and looser ones on triples. The bases are jun-cc-pV(n+d)Z for H, B to F and Al to Cl, cc-pwCVnZ for the d block, and aug-cc-pwCVnZ less its highest diffuse shell for the heavier p block, with core potentials from Cu on. The d block's outer cores and the heavier p block's d shells are correlated, and other cores are frozen. On 14 small reactions of ours, the local approximation was 0.014 eV (0.6% of their mean size) from canonical CCSD(T) on average, and at most 0.04 eV (3%), and bound every complex a little too weakly.", "charges_and_bond_orders": "Charges, Wiberg's bond orders (both in intrinsic atomic orbitals) and frontier levels are ωB97M-V's in SMD. Atoms are numbered by their lines in that point's own structure, and angles are in degrees.", "free_energies": "A free energy adds to each method's energy the zero-point and thermal terms of a rigid rotor and harmonic oscillator, with Grimme's free-rotor entropy for soft modes, at 1 mol/L. Each state is the lowest arrangement that was found for it, with no symmetry number or entropy of conformers, so values are for one bond. Changes of conformer and of hydrogen bonds, the moves of protons away from an intermediate's centre or within the reactants' and products' complexes, and a metal's uptake of water are all taken to be fast.", "barriers_and_rates": "The barrier is the largest rise in free energy along the path, from the separate reactants, their complex, or any intermediate that is reached before that rise's top. B3LYP-D4, with estimated thermal terms, judges which minima off the path are so reached. But where such a minimum seemed deep enough to raise the barrier, and its way in lay within about 30 kJ/mol of that top, ωB97M-V at 25 °C settles it for all methods. Every method's barrier is along the path that is lowest by ωB97M-V, which needn't be its own lowest. Rates are Eyring's, with no tunnelling or recrossing. The continuum is that of pure water at 25 °C at every temperature, which is a rough stand-in for a hot or concentrated bath, and its own entropy is counted in the energy. Bringing molecules together costs a gas's entropy here, so a barrier from the separate reactants probably grows too fast with temperature, by roughly 15 kJ/mol in 100 K, and these rates give no reliable activation energy."}, "known_errors": "These calculations missed their check against measurements, in every method. On 31 measured rates of molecules in water, ωB97M-V's barriers are 13 kJ/mol (17%) off on average, which is over a hundredfold in rate. It orders 49 of 53 clearly different pairs of molecules' rates rightly, but its differences are about as far off as the measured ones are large. Against 19 etch rates of Si, Ge and their compounds, each taken as one site's barrier, it's 27 kJ/mol (30%) off, and orders only 16 of 21 clear pairs rightly, so it doesn't predict selectivities. Its 22 activation energies are 30 kJ/mol (51%) too low on average. No molecule tested an oxidation, fluoride's attack on Si, or any bond of Si or Ge but Si–O, and nothing tested HfO₂, ZrO₂, a low-k film or any III–V compound but AlN. For Si–O bonds, ωB97M-V's barriers are 13 kJ/mol (19%) too high on average for four methylsiloxanes with H₃O⁺ and OH⁻, but 30 (30%) too low against six etch rates of silica. Water's own path also runs in such a bath, so a barrier above water's doesn't mean that this etchant slows the step. In our own tests, three new searches in place of the one, with an earlier and less thorough way of following them up, moved 102 barriers by 4 kJ/mol (6%) on average, 13 of them by over 10, and by at most 26. Converging and vibrating the structures again in a triple-zeta basis on every atom moved 21 smaller cases' barriers by 1.2 kJ/mol (1.4%) on average, and by at most 4. The forces leave out the grid's response. Adding it, on a finer grid, moved 34 structures' free energies by 0.3 kJ/mol on average (0.4% of a typical barrier), and by at most 3.", "separate_reactants": {"about": "The zero of every level is the cluster alone at 1 mol/L, and the etchant together with its waters at 1 mol/L, each in the continuum. The etchant's waters are arranged as in a further search, for forms with fewer hydrogen bonds, whose softer vibrations lower the free energy. ", "cluster": {"centre": "Si2", "centre's_charge": 1.96, "centre's_neighbours": [{"atoms": "Si2–O6", "group": "O(Si), which leaves", "length_ang": 1.619, "bond_order": 0.73, "charge": -1.02, "hydrogen_bonds_accepted": 0}, {"atoms": "Si2–O1", "group": "OH", "length_ang": 1.633, "bond_order": 0.76, "charge": -0.91, "hydrogen_bonds_accepted": 0, "angle_from_the_leaving_atom": 105}, {"atoms": "Si2–O3", "group": "OH", "length_ang": 1.636, "bond_order": 0.75, "charge": -0.91, "hydrogen_bonds_accepted": 0, "angle_from_the_leaving_atom": 112}, {"atoms": "Si2–O4", "group": "O(Si)", "length_ang": 1.619, "bond_order": 0.72, "charge": -1.02, "hydrogen_bonds_accepted": 0, "angle_from_the_leaving_atom": 111}], "highest_filled_eV": -11.099, "lowest_empty_eV": 0.637, "imaginary_modes_counted_as_real_per_cm": ["16i"]}, "etchant_with_its_waters": {"molecules": "F⁻ + 4 H₂O", "highest_filled_eV": -11.175, "imaginary_modes_counted_as_real_per_cm": ["52i", "10i"]}}, "mechanism": "associative: the centre takes a new group, and the bond breaks afterwards", "lowest_path_found": [{"point": "the reactants' complex", "molecules": "Si₃H₈O₄ + F⁻ + 4 H₂O", "free_energy_at_25_C_kJ_per_mol": {"ωB97M-V": 29.3, "PBE0-D3(BJ)": 20.8, "r²SCAN-D4": 16.9, "LC-ωPBE-D3(BJ)": 32.8, "ωB97M-V in C-PCM": 19.4}, "energy_without_thermal_terms_by_ωB97M-V_kJ_per_mol": -60.8, "centre": "Si2", "centre's_charge": 1.93, "centre's_neighbours": [{"atoms": "Si2–O6", "group": "O(Si), which leaves", "length_ang": 1.649, "bond_order": 0.68, "charge": -1.02, "hydrogen_bonds_accepted": 1}, {"atoms": "Si2–O1", "group": "OH", "length_ang": 1.622, "bond_order": 0.79, "charge": -0.94, "hydrogen_bonds_accepted": 0, "angle_from_the_leaving_atom": 109}, {"atoms": "Si2–O3", "group": "OH", "length_ang": 1.621, "bond_order": 0.79, "charge": -0.96, "hydrogen_bonds_accepted": 0, "angle_from_the_leaving_atom": 110}, {"atoms": "Si2–O4", "group": "O(Si)", "length_ang": 1.628, "bond_order": 0.71, "charge": -1.02, "hydrogen_bonds_accepted": 0, "angle_from_the_leaving_atom": 109}]}, {"point": "saddle 1", "what": "Between the two ends of its descents, Si2–O12 forms.", "unstable_mode_per_cm": "108i", "that_mode_mostly_changes": ["Si2–O12"], "free_energy_at_25_C_kJ_per_mol": {"ωB97M-V": 75.8, "PBE0-D3(BJ)": 78.9, "r²SCAN-D4": 68.4, "LC-ωPBE-D3(BJ)": 84.7, "ωB97M-V in C-PCM": 68.2}, "energy_without_thermal_terms_by_ωB97M-V_kJ_per_mol": -23.5, "centre": "Si2", "centre's_charge": 1.88, "centre's_neighbours": [{"atoms": "Si2–O6", "group": "O(Si), which leaves", "length_ang": 1.645, "bond_order": 0.69, "charge": -1.02, "hydrogen_bonds_accepted": 0}, {"atoms": "Si2–O1", "group": "OH", "length_ang": 1.636, "bond_order": 0.76, "charge": -0.9, "hydrogen_bonds_accepted": 1, "angle_from_the_leaving_atom": 119}, {"atoms": "Si2–O3", "group": "OH", "length_ang": 1.664, "bond_order": 0.7, "charge": -0.88, "hydrogen_bonds_accepted": 1, "angle_from_the_leaving_atom": 115}, {"atoms": "Si2–O4", "group": "O(Si)", "length_ang": 1.683, "bond_order": 0.63, "charge": -1.03, "hydrogen_bonds_accepted": 0, "angle_from_the_leaving_atom": 99}, {"atoms": "Si2–O12", "group": "OH₂", "length_ang": 2.255, "bond_order": 0.23, "charge": -0.74, "hydrogen_bonds_accepted": 0, "angle_from_the_leaving_atom": 79}]}, {"point": "intermediate 1", "what": "an adduct", "molecules": "Si₃H₁₀O₅ + F⁻ + 3 H₂O", "free_energy_at_25_C_kJ_per_mol": {"ωB97M-V": 72.1, "PBE0-D3(BJ)": 74.1, "r²SCAN-D4": 63.6, "LC-ωPBE-D3(BJ)": 79.2, "ωB97M-V in C-PCM": 65.2}, "energy_without_thermal_terms_by_ωB97M-V_kJ_per_mol": -29.4, "centre": "Si2", "centre's_charge": 1.87, "centre's_neighbours": [{"atoms": "Si2–O6", "group": "O(Si), which leaves", "length_ang": 1.66, "bond_order": 0.68, "charge": -1.02, "hydrogen_bonds_accepted": 0}, {"atoms": "Si2–O1", "group": "OH", "length_ang": 1.654, "bond_order": 0.73, "charge": -0.9, "hydrogen_bonds_accepted": 1, "angle_from_the_leaving_atom": 121}, {"atoms": "Si2–O3", "group": "OH", "length_ang": 1.677, "bond_order": 0.69, "charge": -0.89, "hydrogen_bonds_accepted": 1, "angle_from_the_leaving_atom": 117}, {"atoms": "Si2–O4", "group": "O(Si)", "length_ang": 1.716, "bond_order": 0.59, "charge": -1.03, "hydrogen_bonds_accepted": 0, "angle_from_the_leaving_atom": 95}, {"atoms": "Si2–O12", "group": "OH₂", "length_ang": 1.987, "bond_order": 0.35, "charge": -0.72, "hydrogen_bonds_accepted": 0, "angle_from_the_leaving_atom": 83}]}, {"point": "saddle 2", "what": "Between the two ends of its descents, H27 moves from O12 to F9.", "unstable_mode_per_cm": "120i", "that_mode_mostly_changes": ["F9–H27", "O12–H27"], "free_energy_at_25_C_kJ_per_mol": {"ωB97M-V": 77.7, "PBE0-D3(BJ)": 79.4, "r²SCAN-D4": 68.6, "LC-ωPBE-D3(BJ)": 82.3, "ωB97M-V in C-PCM": 71.3}, "energy_without_thermal_terms_by_ωB97M-V_kJ_per_mol": -11.6, "centre": "Si2", "centre's_charge": 1.86, "centre's_neighbours": [{"atoms": "Si2–O6", "group": "O(Si), which leaves", "length_ang": 1.69, "bond_order": 0.63, "charge": -1.01, "hydrogen_bonds_accepted": 1}, {"atoms": "Si2–O1", "group": "OH", "length_ang": 1.675, "bond_order": 0.7, "charge": -0.9, "hydrogen_bonds_accepted": 0, "angle_from_the_leaving_atom": 119}, {"atoms": "Si2–O3", "group": "OH", "length_ang": 1.677, "bond_order": 0.7, "charge": -0.92, "hydrogen_bonds_accepted": 0, "angle_from_the_leaving_atom": 117}, {"atoms": "Si2–O4", "group": "O(Si)", "length_ang": 1.742, "bond_order": 0.56, "charge": -1.03, "hydrogen_bonds_accepted": 0, "angle_from_the_leaving_atom": 92}, {"atoms": "Si2–O12", "group": "OH₂", "length_ang": 1.854, "bond_order": 0.45, "charge": -0.75, "hydrogen_bonds_accepted": 1, "angle_from_the_leaving_atom": 90}], "other_changing_bonds": [{"atoms": "F9–H27", "length_ang": 1.177, "bond_order": 0.38}, {"atoms": "O12–H27", "length_ang": 1.175, "bond_order": 0.46}]}, {"point": "intermediate 2", "what": "an adduct", "molecules": "Si₃H₉O₅⁻ + HF + 3 H₂O", "free_energy_at_25_C_kJ_per_mol": {"ωB97M-V": 71.4, "PBE0-D3(BJ)": 70.6, "r²SCAN-D4": 62.0, "LC-ωPBE-D3(BJ)": 75.4, "ωB97M-V in C-PCM": 61.5}, "energy_without_thermal_terms_by_ωB97M-V_kJ_per_mol": -17.6, "centre": "Si2", "centre's_charge": 1.86, "centre's_neighbours": [{"atoms": "Si2–O6", "group": "O(Si), which leaves", "length_ang": 1.764, "bond_order": 0.54, "charge": -1.02, "hydrogen_bonds_accepted": 1}, {"atoms": "Si2–O1", "group": "OH", "length_ang": 1.673, "bond_order": 0.71, "charge": -0.92, "hydrogen_bonds_accepted": 0, "angle_from_the_leaving_atom": 93}, {"atoms": "Si2–O3", "group": "OH", "length_ang": 1.689, "bond_order": 0.67, "charge": -0.88, "hydrogen_bonds_accepted": 1, "angle_from_the_leaving_atom": 92}, {"atoms": "Si2–O4", "group": "O(Si)", "length_ang": 1.67, "bond_order": 0.65, "charge": -1.01, "hydrogen_bonds_accepted": 0, "angle_from_the_leaving_atom": 91}, {"atoms": "Si2–O12", "group": "OH", "length_ang": 1.834, "bond_order": 0.47, "charge": -0.79, "hydrogen_bonds_accepted": 1, "angle_from_the_leaving_atom": 178}]}, {"point": "saddle 3", "what": "Between the two ends of its descents, H24 moves from F9 to O6.", "unstable_mode_per_cm": "53i", "that_mode_mostly_changes": ["F9–H24", "O6–H24"], "free_energy_at_25_C_kJ_per_mol": {"ωB97M-V": 85.3, "PBE0-D3(BJ)": 86.5, "r²SCAN-D4": 78.3, "LC-ωPBE-D3(BJ)": 89.2, "ωB97M-V in C-PCM": 81.1}, "energy_without_thermal_terms_by_ωB97M-V_kJ_per_mol": -4.5, "centre": "Si2", "centre's_charge": 1.87, "centre's_neighbours": [{"atoms": "Si2–O6", "group": "OH(Si), which leaves", "length_ang": 1.868, "bond_order": 0.42, "charge": -0.89, "hydrogen_bonds_accepted": 0}, {"atoms": "Si2–O1", "group": "OH", "length_ang": 1.685, "bond_order": 0.68, "charge": -0.88, "hydrogen_bonds_accepted": 1, "angle_from_the_leaving_atom": 85}, {"atoms": "Si2–O3", "group": "OH", "length_ang": 1.678, "bond_order": 0.69, "charge": -0.88, "hydrogen_bonds_accepted": 1, "angle_from_the_leaving_atom": 87}, {"atoms": "Si2–O4", "group": "O(Si)", "length_ang": 1.673, "bond_order": 0.64, "charge": -1.01, "hydrogen_bonds_accepted": 0, "angle_from_the_leaving_atom": 85}, {"atoms": "Si2–O10", "group": "OH", "length_ang": 1.738, "bond_order": 0.61, "charge": -0.94, "hydrogen_bonds_accepted": 0, "angle_from_the_leaving_atom": 178}], "other_changing_bonds": [{"atoms": "O6–H24", "length_ang": 1.169, "bond_order": 0.45}, {"atoms": "F9–H24", "length_ang": 1.18, "bond_order": 0.37}], "other_imaginary_modes_counted_as_real_per_cm": ["10i"]}, {"point": "intermediate 3", "what": "an adduct", "molecules": "Si₃H₁₀O₅ + F⁻ + 3 H₂O", "free_energy_at_25_C_kJ_per_mol": {"ωB97M-V": 82.5, "PBE0-D3(BJ)": 85.0, "r²SCAN-D4": 74.0, "LC-ωPBE-D3(BJ)": 90.0, "ωB97M-V in C-PCM": 74.4}, "energy_without_thermal_terms_by_ωB97M-V_kJ_per_mol": -17.0, "centre": "Si2", "centre's_charge": 1.86, "centre's_neighbours": [{"atoms": "Si2–O6", "group": "OH(Si), which leaves", "length_ang": 1.976, "bond_order": 0.35, "charge": -0.86, "hydrogen_bonds_accepted": 0}, {"atoms": "Si2–O1", "group": "OH", "length_ang": 1.658, "bond_order": 0.72, "charge": -0.9, "hydrogen_bonds_accepted": 1, "angle_from_the_leaving_atom": 89}, {"atoms": "Si2–O3", "group": "OH", "length_ang": 1.679, "bond_order": 0.68, "charge": -0.89, "hydrogen_bonds_accepted": 1, "angle_from_the_leaving_atom": 85}, {"atoms": "Si2–O4", "group": "O(Si)", "length_ang": 1.715, "bond_order": 0.6, "charge": -1.04, "hydrogen_bonds_accepted": 0, "angle_from_the_leaving_atom": 176}, {"atoms": "Si2–O8", "group": "OH", "length_ang": 1.669, "bond_order": 0.7, "charge": -0.89, "hydrogen_bonds_accepted": 0, "angle_from_the_leaving_atom": 82}]}, {"point": "saddle 4", "what": "Between the two ends of its descents, Si2–O6 breaks.", "unstable_mode_per_cm": "101i", "that_mode_mostly_changes": ["Si2–O6"], "free_energy_at_25_C_kJ_per_mol": {"ωB97M-V": 86.1, "PBE0-D3(BJ)": 89.7, "r²SCAN-D4": 78.7, "LC-ωPBE-D3(BJ)": 95.3, "ωB97M-V in C-PCM": 78.1}, "energy_without_thermal_terms_by_ωB97M-V_kJ_per_mol": -13.7, "centre": "Si2", "centre's_charge": 1.88, "centre's_neighbours": [{"atoms": "Si2–O6", "group": "OH(Si), which leaves", "length_ang": 2.217, "bond_order": 0.23, "charge": -0.87, "hydrogen_bonds_accepted": 0}, {"atoms": "Si2–O1", "group": "OH", "length_ang": 1.642, "bond_order": 0.74, "charge": -0.9, "hydrogen_bonds_accepted": 1, "angle_from_the_leaving_atom": 85}, {"atoms": "Si2–O3", "group": "OH", "length_ang": 1.665, "bond_order": 0.7, "charge": -0.89, "hydrogen_bonds_accepted": 1, "angle_from_the_leaving_atom": 81}, {"atoms": "Si2–O4", "group": "O(Si)", "length_ang": 1.683, "bond_order": 0.64, "charge": -1.03, "hydrogen_bonds_accepted": 0, "angle_from_the_leaving_atom": 176}, {"atoms": "Si2–O8", "group": "OH", "length_ang": 1.656, "bond_order": 0.71, "charge": -0.89, "hydrogen_bonds_accepted": 0, "angle_from_the_leaving_atom": 78}]}, {"point": "the products' complex", "molecules": "Si₂H₆O₄ + SiH₄O + F⁻ + 3 H₂O", "free_energy_at_25_C_kJ_per_mol": {"ωB97M-V": 37.7, "PBE0-D3(BJ)": 29.5, "r²SCAN-D4": 24.5, "LC-ωPBE-D3(BJ)": 42.2, "ωB97M-V in C-PCM": 26.8}, "energy_without_thermal_terms_by_ωB97M-V_kJ_per_mol": -53.7, "centre": "Si2", "centre's_charge": 1.93, "centre's_neighbours": [{"atoms": "Si2–O6", "group": "OH(Si), which leaves", "length_ang": 3.556, "bond_order": 0, "charge": -0.92, "hydrogen_bonds_accepted": 1}, {"atoms": "Si2–O1", "group": "OH", "length_ang": 1.648, "bond_order": 0.72, "charge": -0.91, "hydrogen_bonds_accepted": 1}, {"atoms": "Si2–O3", "group": "OH", "length_ang": 1.626, "bond_order": 0.78, "charge": -0.95, "hydrogen_bonds_accepted": 0}, {"atoms": "Si2–O4", "group": "O(Si)", "length_ang": 1.63, "bond_order": 0.71, "charge": -1.02, "hydrogen_bonds_accepted": 0}, {"atoms": "Si2–O8", "group": "OH", "length_ang": 1.627, "bond_order": 0.78, "charge": -0.94, "hydrogen_bonds_accepted": 0}]}], "barrier": {"at_25_C_kJ_per_mol": {"ωB97M-V": 86.1, "PBE0-D3(BJ)": 89.7, "r²SCAN-D4": 78.7, "LC-ωPBE-D3(BJ)": 95.3, "ωB97M-V in C-PCM": 81.1}, "range_over_the_methods_kJ_per_mol": 16.6, "that_range_as_percent_of_ωB97M-V's_barrier": 19, "by_ωB97M-V_it_runs": "from the separate reactants to saddle 4", "its_parts_by_ωB97M-V_kJ_per_mol": {"energy_in_a_vacuum": -73.9, "the_continuum": 60.2, "zero_point_energy": 21.5, "thermal_enthalpy": -12.6, "minus_T_times_entropy": 90.9}, "the_same_rise_by_the_structures'_B3LYP-D4_kJ_per_mol": 97.6}, "rates": [{"celsius": 25, "barrier_by_ωB97M-V_kJ_per_mol": 86.1, "log10_of_the_rate_per_second_with_1_mol_per_L_of_etchant": {"ωB97M-V": -2.3, "PBE0-D3(BJ)": -2.9, "r²SCAN-D4": -1.0, "LC-ωPBE-D3(BJ)": -3.9, "ωB97M-V in C-PCM": -1.4}, "log10_of_the_dilute_rate_constant_from_the_separate_reactants_by_ωB97M-V_L_per_mol_s": -2.3}, {"celsius": 80, "barrier_by_ωB97M-V_kJ_per_mol": 101.3, "log10_of_the_rate_per_second_with_1_mol_per_L_of_etchant": {"ωB97M-V": -2.1, "PBE0-D3(BJ)": -2.6, "r²SCAN-D4": -1.0, "LC-ωPBE-D3(BJ)": -3.5, "ωB97M-V in C-PCM": -1.3}}], "another_path": {"mechanism": "associative: the centre takes a new group, and the bond breaks afterwards", "points": ["the reactants' complex", "saddle 1", "intermediate 1", "saddle 2", "intermediate 2", {"point": "saddle 5", "what": "Between the two ends of its descents, Si2–O6 breaks and H13 moves from F9 to O6.", "unstable_mode_per_cm": "118i", "that_mode_mostly_changes": ["Si2–O6"], "free_energy_at_25_C_kJ_per_mol": {"ωB97M-V": 89.7, "PBE0-D3(BJ)": 89.5, "r²SCAN-D4": 81.8, "LC-ωPBE-D3(BJ)": 94.3, "ωB97M-V in C-PCM": 81.2}, "energy_without_thermal_terms_by_ωB97M-V_kJ_per_mol": -2.5, "centre": "Si2", "centre's_charge": 1.88, "centre's_neighbours": [{"atoms": "Si2–O6", "group": "OH(Si), which leaves", "length_ang": 2.136, "bond_order": 0.28, "charge": -0.91, "hydrogen_bonds_accepted": 0}, {"atoms": "Si2–O1", "group": "OH", "length_ang": 1.664, "bond_order": 0.71, "charge": -0.88, "hydrogen_bonds_accepted": 1, "angle_from_the_leaving_atom": 84}, {"atoms": "Si2–O3", "group": "OH", "length_ang": 1.652, "bond_order": 0.74, "charge": -0.9, "hydrogen_bonds_accepted": 0, "angle_from_the_leaving_atom": 84}, {"atoms": "Si2–O4", "group": "O(Si)", "length_ang": 1.65, "bond_order": 0.67, "charge": -1.01, "hydrogen_bonds_accepted": 0, "angle_from_the_leaving_atom": 82}, {"atoms": "Si2–O8", "group": "OH", "length_ang": 1.699, "bond_order": 0.63, "charge": -0.9, "hydrogen_bonds_accepted": 1, "angle_from_the_leaving_atom": 177}], "other_changing_bonds": [{"atoms": "O6–H13", "length_ang": 1.103, "bond_order": 0.53}, {"atoms": "F9–H13", "length_ang": 1.269, "bond_order": 0.3}]}, "the products' complex"], "barrier_at_25_C_kJ_per_mol": {"ωB97M-V": 89.7, "PBE0-D3(BJ)": 89.5, "r²SCAN-D4": 81.8, "LC-ωPBE-D3(BJ)": 94.3, "ωB97M-V in C-PCM": 81.2}}, "net_reaction": {"about": "That bond's reaction with the neutral reagent, between separate molecules in the continuum with no explicit water, each at 1 mol/L but for water, which is pure. Against eight measured equilibria, ωB97M-V's net reactions are 28 kJ/mol (109%) too favourable for the four in which HF replaces a borate's OH, and 6 (47%) off on average for the rest.", "smiles": "O + O[Si](O)(O[SiH3])O[SiH3] >> O[SiH3] + O[Si](O)(O)O[SiH3]", "free_energy_at_25_C_kJ_per_mol": {"ωB97M-V": 6.2, "PBE0-D3(BJ)": 7.0, "r²SCAN-D4": 5.2, "LC-ωPBE-D3(BJ)": 8.9, "CCSD(T)": 8.4, "ωB97M-V in C-PCM": 6.6}, "energy_without_thermal_terms_by_ωB97M-V_kJ_per_mol": 19.2}, "other_saddles_or_held_points": {"about": "These are the structures' own B3LYP-D4 energies, with no thermal terms, above the reactants' complex. None is on the paths above.", "list": [{"between": ["the reactants' complex", "intermediate 2"], "is_a_saddle": true, "energy_kJ_per_mol": 71.9, "changing_bonds_ang": ["Si–O 2.38"]}]}, "starts_in_the_search": 9508, "series": ["Si–OSiH₃, with OH or OSiH₃ on the centre, in which what changes is the number of OSiH₃ groups on the centre", "Si(OSiH₃)–OSiH₃, with OH or F on the centre, in which what changes is the number of F groups on the centre", "Si(OSiH₃)(OH)₂–OSiH₃ with each etchant"], "structures_ang": {"the separate cluster": ["O -2.441 0.734 0.450", "Si -0.810 0.674 0.385", "O -0.113 2.071 0.872", "O -0.294 0.429 -1.129", "Si 0.935 0.482 -2.228", "O -0.396 -0.566 1.340", "Si 0.429 -1.984 1.510", "H -2.897 1.464 0.005", "H -0.295 2.407 1.763", "H 0.892 1.777 -2.947", "H 2.237 0.339 -1.533", "H 0.745 -0.633 -3.183", "H 1.373 -1.848 2.644", "H 1.174 -2.278 0.263", "H -0.540 -3.069 1.789"], "the reactants' complex": ["O -0.040 -0.897 -2.055", "Si -0.837 0.161 -1.120", "O -1.653 -0.489 0.120", "O -1.917 0.906 -2.084", "Si -3.395 1.629 -2.160", "O 0.231 1.285 -0.559", "Si 0.217 2.751 0.211", "O 0.595 -3.605 1.070", "F -0.448 -1.467 2.091", "O 1.706 -0.145 2.639", "O 2.823 0.039 0.150", "O 1.916 -2.326 -0.969", "H 0.848 -0.626 2.459", "H -1.162 -0.878 0.919", "H -3.590 2.512 -0.984", "H -4.461 0.600 -2.186", "H -3.445 2.431 -3.403", "H 1.619 3.209 0.319", "H -0.375 2.611 1.563", "H -0.579 3.722 -0.578", "H 0.188 -2.809 1.517", "H 1.178 -4.002 1.734", "H 1.445 0.732 2.959", "H 0.685 -1.467 -1.659", "H 2.477 -0.018 1.078", "H 2.124 0.535 -0.311", "H 2.359 -1.562 -0.530", "H 1.493 -2.832 -0.231"], "saddle 1": ["O 0.786 -0.181 0.676", "Si 0.052 -0.028 -0.779", "O -1.505 0.555 -0.843", "O 0.858 1.350 -1.313", "Si 2.141 2.267 -0.873", "O 0.466 -1.063 -1.989", "Si 1.337 -0.901 -3.379", "O -2.740 0.658 1.729", "F -2.248 -1.877 2.135", "O 0.269 -1.911 2.677", "O -0.288 1.739 2.565", "O -1.057 -1.883 -0.136", "H 0.581 -0.899 1.331", "H -1.542 1.461 -1.187", "H 3.351 1.434 -0.650", "H 1.857 3.030 0.368", "H 2.415 3.224 -1.972", "H 0.688 0.063 -4.301", "H 2.720 -0.447 -3.092", "H 1.383 -2.236 -4.019", "H -2.434 0.692 0.800", "H -2.616 -0.301 1.963", "H 0.457 -1.405 3.482", "H -0.728 -1.919 2.595", "H 0.255 1.200 1.958", "H -1.199 1.417 2.374", "H -1.665 -2.162 -0.836", "H -1.594 -1.878 0.715"], "intermediate 1": ["O 0.800 -0.185 0.695", "Si -0.007 -0.148 -0.749", "O -1.532 0.545 -0.840", "O 0.817 1.243 -1.325", "Si 2.094 2.147 -0.860", "O 0.446 -1.129 -2.009", "Si 1.306 -0.837 -3.383", "O -2.783 0.704 1.702", "F -2.186 -1.846 2.019", "O 0.308 -1.911 2.762", "O -0.300 1.753 2.521", "O -0.968 -1.775 -0.134", "H 0.636 -0.890 1.370", "H -1.490 1.451 -1.183", "H 3.303 1.321 -0.609", "H 1.801 2.928 0.370", "H 2.401 3.102 -1.956", "H 0.634 0.168 -4.243", "H 2.684 -0.378 -3.081", "H 1.382 -2.123 -4.118", "H -2.470 0.744 0.774", "H -2.638 -0.249 1.930", "H 0.455 -1.383 3.561", "H -0.679 -1.914 2.627", "H 0.229 1.194 1.918", "H -1.219 1.451 2.339", "H -1.500 -2.192 -0.829", "H -1.523 -1.792 0.735"], "saddle 2": ["O 0.624 -0.559 1.820", "Si -0.218 0.278 0.638", "O -0.298 1.951 0.558", "O -1.696 0.154 1.551", "Si -2.137 -0.423 3.009", "O -0.881 -0.580 -0.658", "Si -2.420 -1.180 -0.778", "O 0.660 -1.176 -2.945", "F 2.572 -1.448 -1.013", "O 3.321 1.834 1.175", "O 1.213 1.549 -2.788", "O 1.376 0.443 -0.294", "H 1.581 -0.633 1.697", "H -1.096 2.294 0.986", "H -3.601 -0.217 3.160", "H -1.865 -1.878 3.155", "H -1.455 0.287 4.124", "H -3.448 -0.114 -0.749", "H -2.474 -1.839 -2.109", "H -2.717 -2.202 0.253", "H 1.469 -1.420 -2.445", "H 0.028 -0.997 -2.214", "H 2.644 1.349 0.651", "H 4.149 1.366 0.991", "H 1.294 0.985 -1.119", "H 0.411 2.063 -2.967", "H 1.971 -0.514 -0.624", "H 0.992 0.627 -3.063"], "intermediate 2": ["O 0.263 0.904 -1.197", "Si 0.400 0.271 0.346", "O 0.060 -1.352 0.668", "O 1.041 1.185 1.588", "Si 2.434 1.953 1.981", "O -1.242 0.754 0.776", "Si -1.751 1.805 1.924", "O -1.790 -1.674 -2.890", "F 2.473 -1.250 -2.270", "O 0.340 -2.872 -1.656", "O -3.201 -0.460 -0.788", "O 2.079 -0.252 -0.173", "H -0.596 1.322 -1.348", "H -0.831 -1.476 1.027", "H 2.913 2.803 0.861", "H 2.152 2.815 3.154", "H 3.501 0.987 2.342", "H -1.419 1.355 3.301", "H -1.206 3.174 1.730", "H -3.232 1.884 1.816", "H -2.311 -2.361 -3.334", "H -1.021 -2.153 -2.488", "H 1.129 -2.414 -2.018", "H 0.224 -2.446 -0.776", "H -2.513 -0.027 -0.236", "H -2.704 -0.889 -1.519", "H 2.521 -0.822 0.473", "H 2.288 -0.764 -1.296"], "saddle 3": ["O 0.471 -1.219 -1.216", "Si -0.892 -0.343 -0.751", "O -1.400 1.019 -1.590", "O -1.517 -0.642 0.772", "Si -2.914 -1.231 1.405", "O 0.312 0.779 0.132", "Si 0.213 1.171 1.752", "O 0.316 3.030 -2.482", "F 2.173 1.642 -1.010", "O -2.027 -1.337 -1.614", "O 3.969 0.180 0.458", "O 2.253 -2.034 0.710", "H 0.278 -1.938 -1.834", "H -2.085 0.816 -2.244", "H -2.832 -1.060 2.875", "H -4.090 -0.488 0.890", "H -3.076 -2.673 1.093", "H 1.291 2.171 1.958", "H -1.082 1.801 2.088", "H 0.479 0.013 2.633", "H 1.121 2.681 -2.048", "H -0.362 2.376 -2.205", "H -2.004 -2.282 -1.412", "H 1.232 1.198 -0.455", "H 3.401 0.757 -0.095", "H 3.411 -0.617 0.603", "H 1.774 -2.015 1.553", "H 1.588 -1.753 0.036"], "intermediate 3": ["O 0.703 -0.483 0.781", "Si -0.470 0.686 0.676", "O -0.431 1.748 -0.624", "O 0.312 1.763 1.757", "Si 1.520 1.650 2.849", "O -1.473 -0.489 -0.556", "Si -3.087 -0.917 -0.390", "O -1.876 0.544 1.563", "F -0.368 -1.468 -2.470", "O 1.044 0.752 -2.822", "O 0.648 -2.900 -0.526", "O 2.965 0.168 -0.829", "H -0.983 -0.885 -1.412", "H 0.008 2.578 -0.384", "H 1.576 2.925 3.608", "H 2.841 1.436 2.203", "H 1.292 0.542 3.816", "H -3.391 -1.703 -1.612", "H -3.959 0.276 -0.359", "H -3.308 -1.773 0.793", "H 0.585 -0.123 -2.828", "H -1.892 1.081 2.368", "H 2.294 -0.050 -0.150", "H 0.534 1.240 -2.141", "H 0.341 -2.480 -1.369", "H 1.576 -3.135 -0.678", "H 2.410 0.378 -1.613", "H 0.591 -1.362 0.348"], "saddle 4": ["O 0.475 -0.505 0.848", "Si -0.124 0.999 0.574", "O 0.289 1.747 -0.856", "O 0.895 1.851 1.607", "Si 1.981 1.509 2.784", "O -1.549 -0.013 -0.790", "Si -3.164 -0.218 -0.436", "O -1.589 1.410 1.228", "F -0.644 -1.600 -2.477", "O 1.423 -0.008 -2.784", "O -0.248 -2.873 -0.251", "O 2.935 -0.909 -0.589", "H -1.169 -0.629 -1.517", "H 0.968 2.427 -0.724", "H 2.419 2.792 3.386", "H 3.170 0.806 2.240", "H 1.376 0.664 3.847", "H -3.713 -1.117 -1.483", "H -3.887 1.071 -0.490", "H -3.360 -0.862 0.883", "H 0.686 -0.672 -2.766", "H -1.528 1.938 2.037", "H 2.511 -0.641 -1.436", "H 1.071 0.705 -2.211", "H -0.410 -2.511 -1.164", "H -1.101 -3.234 0.034", "H 2.206 -0.801 0.053", "H 0.081 -1.326 0.456"], "the products' complex": ["O -0.055 -0.289 1.017", "Si 0.367 1.245 0.589", "O 0.907 1.300 -0.944", "O -0.915 2.238 0.754", "Si -2.373 2.531 1.454", "O -1.615 -1.266 -0.964", "Si -3.159 -0.736 -1.223", "O 1.511 1.776 1.616", "F 0.229 -0.607 -2.511", "O 3.758 0.279 1.478", "O 2.246 -2.160 -1.932", "O 2.273 -1.904 0.814", "H -0.899 -1.048 -1.659", "H 0.647 0.575 -1.589", "H -3.067 1.253 1.741", "H -3.185 3.342 0.519", "H -2.178 3.281 2.719", "H -3.705 -1.283 -2.491", "H -3.213 0.748 -1.286", "H -3.975 -1.208 -0.080", "H 4.184 0.125 2.335", "H 2.377 1.286 1.612", "H 2.297 -2.037 -0.166", "H 3.320 -0.582 1.246", "H 1.463 -1.602 -2.194", "H 2.027 -3.058 -2.222", "H 1.415 -1.453 0.968", "H -0.683 -0.744 0.400"], "saddle 5": ["O -0.980 -0.308 1.170", "Si 0.016 0.654 0.248", "O 1.430 0.083 -0.386", "O -0.707 1.948 -0.479", "Si -0.575 3.587 -0.493", "O -0.894 -0.375 -1.387", "Si -1.737 0.406 -2.581", "O 0.803 1.421 1.544", "F -0.537 -2.717 -1.499", "O 2.443 -0.351 2.998", "O 1.319 -3.553 0.122", "O 0.522 -2.349 2.478", "H -0.738 -1.465 -1.450", "H 1.338 -0.396 -1.221", "H 0.808 3.998 -0.837", "H -0.938 4.154 0.829", "H -1.513 4.094 -1.521", "H -2.952 1.069 -2.054", "H -2.156 -0.635 -3.557", "H -0.894 1.397 -3.291", "H 1.860 -1.135 2.888", "H 0.221 1.791 2.222", "H -0.075 -1.658 2.122", "H 1.958 0.344 2.502", "H 0.631 -3.230 -0.523", "H 2.149 -3.149 -0.172", "H 0.837 -2.818 1.667", "H -1.638 -0.806 0.664"]}, "run_times": ["search by a learned potential (OrbMol-v2) plus a model of solvation (28 atoms): 736 s on 32 vCPUs (AMD EPYC).", "convergence of saddles, with the descents to their ends, by B3LYP-D4 in C-PCM water, in PySCF, 6 runs (28 atoms): 410 to 745 s each on 8 vCPUs (AMD EPYC, Intel Xeon).", "relaxation of the lowest candidates by B3LYP-D4 in C-PCM water, in PySCF, 5 runs (28 atoms): 392 to 534 s each on 8 vCPUs (AMD EPYC).", "vibrations by B3LYP-D4 in C-PCM water, in PySCF, 10 runs (28 atoms): 535 to 754 s each on 32 vCPUs (AMD EPYC, Intel Xeon).", "search by a learned potential (OrbMol-v2) plus a model of solvation, 3 runs (12 to 15 atoms): 74 to 417 s each on 16 vCPUs (AMD EPYC).", "relaxation of the lowest candidates by B3LYP-D4 in C-PCM water, in PySCF, 5 runs (3 to 15 atoms): 17 to 315 s each on 4 vCPUs (AMD EPYC, Intel Xeon).", "vibrations by B3LYP-D4 in C-PCM water, in PySCF (15 atoms): 145 s on 16 vCPUs (AMD EPYC).", "vibrations by B3LYP-D4 in C-PCM water, in PySCF, 4 runs (3 to 13 atoms): 7 to 177 s each on 4 vCPUs (AMD EPYC).", "search by a learned potential (OrbMol-v2) plus a model of solvation, 2 runs (3 to 6 atoms): 10 to 18 s each on 4 vCPUs (AMD EPYC).", "def2-TZVPD single points in PySCF, in four functionals in SMD water, and in ωB97M-V also in C-PCM and a vacuum, 10 runs (28 atoms): 583 to 931 s each on 8 vCPUs (AMD EPYC).", "def2-TZVPD single points in PySCF, in four functionals in SMD water, and in ωB97M-V also in C-PCM and a vacuum, 5 runs (3 to 15 atoms): 18 to 253 s each on 4 vCPUs (AMD EPYC)."]}